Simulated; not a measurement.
{"formula": "VS4", "space_group": "C2/c", "property": "a calculation that gave no result", "of": {"calculation": "a search for hops in a learned potential", "settings": {"ion": "S", "by": "interstitial", "charge": 0}}, "method": {"name": "a search for hops in a learned potential, for the crystal as relaxed in r²SCAN+rVV10", "program": "UPET 0.3.1, and the DFT code"}, "notes": ["The remaining notes are on the crystal's structure and ground state.", "Without a U, the gap in r²SCAN+rVV10 of a compound with moments on an open d shell can be several times too narrow.", "r²SCAN+rVV10 can choose the wrong magnetic order, or give one to a crystal that really has none."], "structure": {"cell": {"a": 12.807, "b": 10.345, "c": 6.792, "beta": 110.87}, "sites": [["V", "8f", 0.1259, 0.2486, 0.3759], ["S", "8f", 0.0168, 0.3464, 0.0278], ["S", "8f", 0.0318, 0.1509, 0.0422], ["S", "8f", 0.2225, 0.2021, 0.7443], ["S", "8f", 0.247, 0.0687, 0.5467]], "relaxed_in": "r²SCAN+rVV10", "starting_structure": "a measured one from the Crystallography Open Database"}, "ground_state": {"method": "r²SCAN+rVV10", "program": "dft", "energy_above_hull_meV_per_atom": 0, "magnetic_order": "antiferromagnetic"}, "notes_on_the_results": {"notes": ["No barrier is given for interstitial S in a neutral cell, since the search in the learned potential failed to reach the saddle of a hop that may decide the barrier. So DFT had no sound path to calculate. The search ran in the learned potential PET-OMat, in a supercell of 80 atoms that repeats every 12.4 Å, with the crystal's lattice held. The interstitial's forms were then relaxed again in a cell of 320 atoms (19.5 Å), whose energies are given. The potential has no notion of charge. The interstitial can rest in several forms. Form A is a pair of S atoms 2.03 Å apart that share one S1 site. Form B, which is 0.18 eV higher, is at (0.29, 0.43, 0.24), with 2 S at 2.09 Å. Form C, which is 0.28 eV higher, is a pair of S atoms 3.25 Å apart that share one S1 site. Form D, which is 0.28 eV higher, is at (0.04, 0.74, 0.39), with 2 S at 2.08 Å. Halfway along, and roughly relaxed by the potential in the smaller cell, one hop whose saddle wasn't reached lies at 0.40 eV. The search broke down there, so that is no result. Its band had its highest image at 10.16 eV when given up, which is no result either. Every barrier, place, length and energy here, but the perfect crystal's, comes from structures that the learned potential relaxed and DFT didn't. Fixed settings of the search for hops, unless a run says otherwise: BFGS relaxes the defect's forms to 0.015 eV/Å or for 150 steps, whichever comes first. A band starts with 5 to 9 images between its ends, and has springs of 1 eV/Å² and the improved tangent. FIRE moves it to 0.3 eV/Å or for 25 steps, and then, with its top image climbing and looser limits for the others, to 0.04 eV/Å or for 80 steps. A band that passes a resting place is split there. A top image that hasn't settled is then moved on its own, by BFGS. A hop is given up if its ends relax to other places, if over 0.12 eV/Å is left on its top image, or if an atom jumps over 2.2 Å between images. In a larger cell BFGS relaxes each form and saddle to 0.01 eV/Å or for 110 steps, with a saddle kept from moving along its band. Any band still running 120 minutes into the search is stopped, and so is any relaxation at 180 minutes. Within one search, any second potential only recalculates the energies, with no atom moved, and its figures aren't given here."]}, "run_times": {"this_calculation": ["The learned potential PET-OMat, relaxations and nudged elastic bands for an interstitial's hops (81 atoms, minima and saddles relaxed again with 321 atoms): 31 min on 16 vCPUs (Intel Xeon)."]}}